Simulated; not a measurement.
{"formula": "Cs2TeSe8", "space_group": "P-1", "property": "orbital make-up of the electronic states", "method": {"name": "r²SCAN+rVV10, with Löwdin's projections of the states", "program": "our DFT code", "known_error": "In our tests on 61 crystals, our DFT code and VASP agreed within 0.05 eV on a centre and 1 point on a share nine times in ten, but another choice of orbitals often changes a share by 10 to 60% of itself, and typically moves a centre by 0.1 eV, or by 0.3 for an early metal's d and 0.7 for a metal's p."}, "notes": ["Our DFT code projects the states on free atoms' orbitals, made orthogonal by Löwdin's method, and our own script averages over energy, so counts and shares are approximate.", "A shell's centre is the mean energy of the middle 80% of its filled states, over all its element's atoms, and its marks are the means around their 10% and 90% points. Its count includes its share of the bonds, so a formally empty shell has one too.", "Energies are from the valence-band top, and states are counted down to −17 eV. A shell may have gaps between its marks, so its centre is a mean and needn't be a level. Weight in a distant band can pull a mark far out, and the centre too.", "The shares of the highest filled and the lowest empty state are means over any states that are degenerate with them. Those within 0.3 eV can differ, since a flatter band nearby can outweigh that state.", "The rest of the states lies in shells that aren't named, such as most elements' outer s, or in no orbital, as between the atoms. Most metals' empty p shells aren't projected on, so their neighbours' counts and shares take in part of that weight.", "The empty d shell of Cs isn't projected on, so the other atoms' shares take in part of that weight.", "These states are calculated without spin–orbit coupling, which would split Cs 5p, Se 4p and Te 5p."], "caution": "The crystal's structure or ground state is in some doubt; see the notes after the results.", "structure": {"cell": {"a": 5.244, "b": 6.815, "c": 10.695, "alpha": 79.2, "beta": 87.67, "gamma": 82.95}, "sites": [["Cs", "2i", 0.3528, 0.7048, 0.7427], ["Te", "1a", 0, 0, 0], ["Se", "2i", 0.1439, 0.8772, 0.3863], ["Se", "2i", 0.1721, 0.3719, 0.0233], ["Se", "2i", 0.1484, 0.3568, 0.5477], ["Se", "2i", 0.348, 0.823, 0.1952]], "relaxed_in": "r²SCAN+rVV10", "starting_structure": "a calculated one from the Alexandria database"}, "values": {"filled_shells": {"Cs 5p": {"electrons_per_atom": 6.0, "centre_eV": -8.88, "lower_mark_eV": -9.0, "upper_mark_eV": -8.7}, "Te 5s": {"electrons_per_atom": 2.0, "centre_eV": -11.09, "lower_mark_eV": -13.5, "upper_mark_eV": -5.3}, "Te 5p": {"electrons_per_atom": 3.8, "centre_eV": -3.14, "lower_mark_eV": -7.0, "upper_mark_eV": -1.1}, "Se 4p": {"electrons_per_atom": 4.3, "centre_eV": -3.64, "lower_mark_eV": -7.6, "upper_mark_eV": -1.2}}, "shares_within_0.3_eV_of_the_valence_band_top_percent": {"Se 4p": 82, "Te 5p": 13, "Te 5s": 2, "the rest": 3}, "shares_within_0.3_eV_of_the_conduction_band_bottom_percent": {"Se 4p": 81, "Te 5p": 5, "the rest": 14}, "shares_of_the_highest_filled_state_percent": {"Se 4p": 91, "Te 5s": 7, "the rest": 2}, "shares_of_the_lowest_empty_state_percent": {"Se 4p": 79, "Te 5p": 7, "the rest": 14}}, "ground_state": {"method": "r²SCAN+rVV10", "program": "our DFT code", "energy_above_hull_meV_per_atom": 46, "magnetic_order": "none"}, "notes_on_the_results": {"notes": ["The highest energy at which Cs 5p holds most of the states is −8.73 eV, and the next band begins 2.15 eV above that.", "The remaining notes are on the crystal's structure and ground state.", "The crystal's relaxation moved far from the starting structure.", "In r²SCAN+rVV10, a gap as narrow as this crystal's is often half the real one, or less."]}, "run_times": {"this_property": ["Our DFT code, r²SCAN+rVV10 single point with density of states (11 atoms, 90 k-points, 594-point k-mesh for the density of states): 1.8 min on 16 vCPUs (Intel Xeon)."]}}